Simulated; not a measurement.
{"formula": "InSb", "space_group": "F-43m", "property": "sound speeds, the Debye temperature, and rough estimates of the thermal conductivity", "method": {"name": "Christoffel's equation for sound, starting from the crystal as relaxed in rev-vdW-DF2", "program": "VASP 6.6.1", "run_in": "rev-vdW-DF2", "by_quantity": ["Debye temperature, longitudinal speed of sound, transverse speed of sound: rev-vdW-DF2, from the elastic constants"], "in_general": "The elastic constants, from strained cells in the ground state's own method, give the speeds and the Debye temperature. Cahill's model gives the conductivity of a glass, and Slack's formula a rough one for the crystal, with no scattering calculated and the anharmonicity guessed from Poisson's ratio. In our test on 51 measured crystals, with r²SCAN's elastic constants, Slack's was typically off by a factor of 2.6, either way. The ground state's own program gives the stresses. Our own scripts fit the elastic constants to them, and apply the published formulas."}, "structure": {"cell": {"a": 6.586}, "sites": [["In", "4a", 0, 0, 0], ["Sb", "4c", 0.25, 0.25, 0.25]], "relaxed_in": "rev-vdW-DF2", "starting_structure": "a measured one from the Crystallography Open Database"}, "values": {"longitudinal_sound_speed_of_a_polycrystal_in_km/s": 3.42, "shear_sound_speed_of_a_polycrystal_in_km/s": 1.87, "Debye_mean_of_the_sound_speeds_in_km/s": 2.07, "highest_sound_speed_in_any_direction_in_km/s": 3.63, "lowest_sound_speed_in_any_direction_in_km/s": 1.52, "acoustic_impedance_of_a_polycrystal_in_MRayl": 18.8, "Debye_temperature_from_the_elastic_constants_in_K": 187, "least_lattice_thermal_conductivity_at_300_K_by_Cahill's_model_in_W/(m_K)": 0.36, "lattice_thermal_conductivity_at_300_K_by_Slack's_formula_in_W/(m_K)": null}, "notes_on_the_results": {"notes": ["Sound, from the elastic constants by VASP's rev-vdW-DF2: in a polycrystal 3.42 km/s lengthwise and 1.87 in shear, from a bulk modulus of 38.6 GPa, a shear modulus of 19.2 GPa and a density of 5.50 g/cm³. Its acoustic impedance is 18.8 MRayl.", "The three waves' speeds in km/s are 3.18, 2.15 and 2.15 along a. Over all directions they range from 1.52 to 3.63.", "Debye temperature: 187 K, from a mean speed of 2.07 km/s, which is over the single crystal's directions and weights the slowest waves most.", "Cahill's model gives 0.36 W/(m K) at 300 K for the conductivity that its lattice would have as a glass, which is roughly the least that it could have.", "In rev-vdW-DF2 it is a metal, whose electrons carry and scatter heat, so Slack's estimate is left out."]}, "run_times": {"this_calculation": ["The learned potential PET-OMat, finite-difference Hessian to precondition DFT's relaxation, 2 runs (2 atoms): 9 to 10 s each on 4 vCPUs (AMD EPYC).", "VASP, rev-vdW-DF2 relaxation in a fixed cell for the elastic constants, 2 runs (2 atoms, 18×18×18 k-mesh, 3 steps): 3.8 to 5.1 min each on 16 vCPUs (AMD EPYC).", "Together these used 2.4 vCPU-hours."]}}